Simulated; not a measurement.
{"formula": "TiRuTe", "space_group": "F-43m", "property": "effective masses", "method": {"name": "r²SCAN without spin–orbit coupling or phonons, as the bare bands' conductivity masses, averaged over each edge's carriers at 300 K", "program": "The DFT code and BoltzTraP2 26.3.1", "known_error": "We have no test on the edges of a gap that may lie between d levels, whose masses depend strongly on the functional."}, "notes": ["The distance to the next band is the least at one k-point, among the states within 0.1 eV of the edge.", "Spin–orbit coupling on its heavy atoms can change the masses markedly.", "Spin–orbit coupling splits a degenerate valence top, and in our tests on nine cubic crystals made the holes' density-of-states mass 1.8 times lighter."], "caution": "The crystal's structure or ground state is in some doubt; see the notes after the results.", "values": {"electron_mass_mₑ": 0.7, "electron_density_of_states_mass_mₑ": 1.4, "effective_density_of_conduction_states_at_300_K_per_cm3": 4.2e+19, "conduction_bottom_at": "X", "distance_to_the_next_conduction_band_eV": 0.67, "hole_mass_mₑ": 0.85, "hole_density_of_states_mass_mₑ": 3.0, "effective_density_of_valence_states_at_300_K_per_cm3": 1.3e+20, "valence_top_at": "Γ", "distance_to_the_next_valence_band_eV": 0.0}, "structure": {"cell": {"a": 6.103}, "sites": [["Ti", "4a", 0, 0, 0], ["Ru", "4c", 0.25, 0.25, 0.25], ["Te", "4b", 0.5, 0.5, 0.5]], "relaxed_in": "r²SCAN", "starting_structure": "a calculated one from the Open Quantum Materials Database"}, "ground_state": {"method": "r²SCAN", "program": "dft", "energy_above_hull_meV_per_atom": 40, "magnetic_order": "none"}, "notes_on_the_results": {"notes": ["Three bands meet at the valence top.", "The remaining notes are on the crystal's structure and ground state.", "Without spin–orbit coupling, a narrow gap in r²SCAN of a compound of Sb, Te, Hg or Tl can be too wide as well as too narrow."]}, "run_times": {"this_property": ["r²SCAN single point with band energies, 7 runs (3 atoms, 6×6×6 k-mesh): from 5 s (bands at 1 k-point) to 14 s (bands at 320 k-points) on 4 vCPUs (AMD EPYC), summing to 61 s.", "BoltzTraP2, band interpolation and Boltzmann transport (3 atoms, 4 bands, 690 irreducible k-points): 48 s on 4 vCPUs (AMD EPYC).", "Together these used 7.3 vCPU-minutes."]}}